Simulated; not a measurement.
{"formula": "ScRuGe", "space_group": "P-62m", "property": "orbital make-up of the electronic states", "method": {"name": "r²SCAN, with Löwdin's projections of the states", "program": "our DFT code", "known_error": "In our tests on 61 crystals, our DFT code and VASP agreed within 0.05 eV on a centre and 1 point on a share nine times in ten, but another choice of orbitals often changes a share by 10 to 60% of itself, and typically moves a centre by 0.1 eV, or by 0.3 for an early metal's d and 0.7 for a metal's p."}, "notes": ["Our DFT code projects the states on free atoms' orbitals, made orthogonal by Löwdin's method, and our own script averages over energy, so counts and shares are approximate.", "A shell's centre is the mean energy of the middle 80% of its filled states, over all its element's atoms, and its marks are the means around their 10% and 90% points. Its count includes its share of the bonds, so a formally empty shell has one too.", "Energies are from the Fermi level, and states are counted down to −12 eV, or −17 for Sc 3d, Ge 4s and Ge 4p. A shell may have gaps between its marks, so its centre is a mean and needn't be a level. Weight in a distant band can pull a mark far out, and the centre too.", "Densities of states are of both spins, and are converged to about 5%, except beside narrow peaks and in dips. Those at the Fermi level are averaged over about 0.1 eV, so beside a steep edge they take in its tail.", "The rest of the states lies in shells that aren't named, such as most elements' outer s, or in no orbital, as between the atoms. Most metals' empty p shells aren't projected on, so their neighbours' counts and shares take in part of that weight.", "The d shell of Sc is wide enough to take in part of the neighbours' states, so its weight in the filled states and at the Fermi level can be too high."], "structure": {"cell": {"a": 6.958, "c": 3.457}, "sites": [["Sc", "3f", 0.4006, 0, 0], ["Ru", "3g", 0.7476, 0, 0.5], ["Ge", "1a", 0, 0, 0], ["Ge", "2d", "1/3", "2/3", 0.5]], "relaxed_in": "r²SCAN", "starting_structure": "a calculated one from the Materials Project"}, "values": {"filled_shells": {"Sc 3d": {"electrons_per_atom": 1.9, "centre_eV": -2.28, "lower_mark_eV": -6.3, "upper_mark_eV": -0.7}, "Ru 4d": {"electrons_per_atom": 7.4, "centre_eV": -2.43, "lower_mark_eV": -4.5, "upper_mark_eV": -1.1}, "Ge 4s": {"electrons_per_atom": 1.3, "centre_eV": -9.4, "lower_mark_eV": -10.4, "upper_mark_eV": -6.4}, "Ge 4p": {"electrons_per_atom": 3.0, "centre_eV": -3.35, "lower_mark_eV": -5.2, "upper_mark_eV": -1.0}}, "states_at_the_fermi_level_per_eV_per_atom": 0.28, "mean_states_per_eV_per_atom_in_ranges_from_the_fermi_level": {"−1.5 to 0 eV": 0.63, "−0.3 to 0 eV": 0.21, "0 to 0.3 eV": 0.35, "0 to 1.5 eV": 0.59}, "shares_at_the_fermi_level_percent": {"Ru 4d": 51, "Sc 3d": 26, "Ge 4p": 17, "Ge 4s": 1, "the rest": 5}, "states_at_the_fermi_level_per_eV_per_atom_of_its_element": {"Sc 3d": 0.22, "Ru 4d": 0.42, "Ge 4s": 0.012, "Ge 4p": 0.14}}, "ground_state": {"method": "r²SCAN", "program": "our DFT code", "energy_above_hull_meV_per_atom": 0, "magnetic_order": "none"}, "notes_on_the_results": {"notes": ["Within 1.5 eV of the Fermi level the density of states, per eV and atom and averaged over about 0.1 eV, is highest (1.16) at −1.30 eV. It stays above half of that from −2.58 to −0.63 eV. Within 1.5 eV of the Fermi level it is lowest (0.17) at −0.20 eV."]}, "run_times": {"this_property": ["Our DFT code, r²SCAN single point with density of states (9 atoms, 360 k-points, 2,299-point k-mesh for the density of states): 46 s on 4 vCPUs (AMD EPYC)."]}}